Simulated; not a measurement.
{"formula": "C19H17BrO2", "space_group": "P2_1", "property": "spin–orbit splittings at the band edges", "method": {"name": "r²SCAN with spin–orbit coupling", "program": "dft", "known_error": "In our tests on 11 semiconductors with no atom heavier than tellurium, r²SCAN's split-off energies were typically 5% under the measured ones (in Carrier and Wei, arXiv:cond-mat/0403409), while its gaps are usually too narrow, and its spin splittings have had only one test against measurement (Sakano et al., arXiv:1205.3005)."}, "notes": ["The bands, and so the gap, were made self-consistent with spin–orbit coupling, with no atom moved.", "Coordinates of k are in the reciprocal axes of the conventional cell.", "The remaining notes are on the crystal's structure and ground state.", "In a crystal of molecules, the gap in r²SCAN+rVV10 was typically 35 to 45% narrower than by G₀W₀ in our tests."], "structure": {"cell": {"a": 5.626, "b": 8.278, "c": 16.476, "beta": 95.88}, "sites": [["C", "2a", 0.0385, 0, 0.1446], ["C", "2a", 0.0302, 0.9722, 0.4345], ["C", "2a", 0.06, 0.3622, 0.2403], ["C", "2a", 0.0268, 0.7373, 0.7135], ["C", "2a", 0.0827, 0.0724, 0.0715], ["C", "2a", 0.0507, 0.0119, 0.7642], ["C", "2a", 0.0959, 0.0826, 0.2917], ["C", "2a", 0.0814, 0.5594, 0.9974], ["C", "2a", 0.1199, 0.9732, 0.3528], ["C", "2a", 0.1932, 0.3659, 0.5659], ["C", "2a", 0.2129, 0.0176, 0.22], ["C", "2a", 0.1734, 0.4142, 0.8513], ["C", "2a", 0.2501, 0.8337, 0.325], ["C", "2a", 0.2326, 0.7649, 0.674], ["C", "2a", 0.2531, 0.0384, 0.7242], ["C", "2a", 0.3086, 0.3783, 0.4867], ["C", "2a", 0.289, 0.4714, 0.992], ["C", "2a", 0.3378, 0.3981, 0.9196], ["C", "2a", 0.3446, 0.9144, 0.6796], ["H", "2a", 0.0098, 0.595, 0.5468], ["H", "2a", 0.0236, 0.608, 0.2015], ["H", "2a", 0.0461, 0.6162, 0.0541], ["H", "2a", 0.1452, 0.2407, 0.5781], ["H", "2a", 0.1693, 0.9246, 0.4795], ["H", "2a", 0.1796, 0.3525, 0.4341], ["H", "2a", 0.2463, 0.1401, 0.0678], ["H", "2a", 0.2189, 0.3439, 0.2095], ["H", "2a", 0.2127, 0.3605, 0.7942], ["H", "2a", 0.3211, 0.4018, 0.6172], ["H", "2a", 0.3655, 0.0914, 0.2061], ["H", "2a", 0.3071, 0.6682, 0.6402], ["H", "2a", 0.3763, 0.5001, 0.478], ["H", "2a", 0.3445, 0.1537, 0.7277], ["H", "2a", 0.4568, 0.2931, 0.4865], ["H", "2a", 0.5043, 0.9362, 0.6499], ["H", "2a", 0.5014, 0.3306, 0.9163], ["O", "2a", 0.306, 0.8619, 0.2468], ["O", "2a", 0.3077, 0.7101, 0.3604], ["Br", "2a", 0.4857, 0.9523, 0.9142]], "relaxed_in": "r²SCAN+rVV10", "starting_structure": "a measured one from the Crystallography Open Database"}, "values": {"r²SCAN_gap_without_the_coupling_eV": 3.41, "r²SCAN_gap_with_the_coupling_eV": 3.41, "valence_top_at": "near k = (0.5, 0.42, −0.42)", "conduction_bottom_at": "zone-boundary point k = (0, 0, 0.5)", "valence_spin_splitting_meV": 1, "conduction_spin_splitting_meV": 0, "conduction_spin_splitting_coefficient_α_eV_Å": "under 0.05"}, "ground_state": {"method": "r²SCAN+rVV10", "program": "dft", "energy_above_hull_meV_per_atom": 176, "magnetic_order": "none"}, "notes_on_the_results": {"notes": ["Without the coupling, neither edge is a threefold level that lies clear of the other bands, so no split-off energy is given.", "Spins at the valence edge: the band's two branches lie within 1 meV of each other. The edge lies 0.071 Å⁻¹ from the zone-boundary point k = (0.5, 0.5, −0.5), where time reversal makes them meet, and 1.3 meV higher than the band there. That is more than the splitting, so the edge has been moved by something else, and no linear coefficient describes it.", "Spins at the conduction edge: the band's two branches lie within 1 meV of each other. Near the zone-boundary point k = (0, 0, 0.5) they have no splitting that is linear in k, or one with a coefficient under 0.05 eV Å.", "The remaining notes are on the crystal's structure and ground state.", "Its volume ends 8% smaller than in the measured structure from which it began. The calculation leaves out thermal and zero-point expansion."]}, "run_times": {"this_property": ["r²SCAN single point, 2 runs (78 atoms): 9 s (12 k-points) and 40 s (60 k-points) on 16 vCPUs (AMD EPYC).", "r²SCAN single point with band energies, 3 runs (78 atoms, 12 k-points): from 20 s (bands at 8 k-points) to 52 s (bands at 57 k-points) on 16 vCPUs, summing to 1.9 min.", "r²SCAN+SOC single point with band energies (78 atoms, 12 k-points, with a search for the band edges over many further k-points): 3.5 min on 16 vCPUs (AMD EPYC).", "Together these used 1.7 vCPU-hours."]}}